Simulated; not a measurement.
{"material": "rutile TiO₂ with 1 Ga for Ti and 1 interstitial Li in 8 formula units, in the lowest arrangement found, stress-free", "wanted": "its permittivity, soft modes and gap, as a capacitor's dielectric", "series": ["rutile TiO₂ with 1 M for Ti and 1 interstitial Li in 8 formula units, in the lowest arrangement found, stress-free: M changes", "rutile TiO₂ with 1 Ga for Ti in 8 formula units, made neutral, in the lowest arrangement found, stress-free: what makes it neutral changes", "rutile TiO₂ with n times 1 Ga for Ti and 1 interstitial Li, in the lowest arrangement found, stress-free: the share changes"], "method": "Plane-wave PAW DFT in VASP 6.6.1 (a patched build, r10), at 0 K and without spin, in a neutral periodic cell, Ti₇GaLiO₁₆. It has a cutoff of 600 eV, mostly the GW potentials, a correction for Pulay stress, and 16 k-points, moved a quarter of a step off Γ. The learned potential PET-MAD relaxed all 3 distinct arrangements of the added and missing atoms. It then searched for distortions from 40 shaken starts, and PBEsol relaxed its lowest 3 minima and went on from the lowest. As the cell repeats, its added Ga and Li atoms form endless rows of sites under 4.7 Å apart. Each functional relaxed the atoms and the lattice itself, and went on downhill wherever a vibration at Γ was unstable, alone or with a strain, whose stiffness was taken from the learned potential. So only distortions with this cell's period were tried. Force constants are by central differences: along all 72 directions in PBEsol, and along the soft and polar ones (11 in r²SCAN+rVV10 and 13 in the LDA) in the others, with PBEsol's between the rest. Optical permittivities and Born charges are by perturbation theory, which VASP doesn't have for meta-GGAs. So each permittivity that is labelled r²SCAN+rVV10 has that functional's structure and forces, but PBEsol's optical part and Born charges on that structure. For fields of 1 MV/cm, the atoms are relaxed at fixed strain under the field's forces on their zero-field Born charges, with the symmetry that the field leaves. Gaps are on a finer mesh through Γ. A hybrid's is for the r²SCAN+rVV10 structure, as PBEsol's gap there plus the hybrid's change from it on a coarse mesh. The dielectric-dependent hybrid is PBE0 with its share of exact exchange set to 1 over PBEsol's mean optical permittivity there. In r²SCAN+rVV10 the force on an atom of Ga has a numerical ripple as it crosses the real-space grid. That was measured by sliding the whole crystal rigidly, at one k-point, and taken off the force constants, though some of it remains in the structure and in the values in a field. ", "definitions": "Permittivities are relative and at fixed strain, for one domain with classical ions at 0 K, and have no part from moving walls, hopping defects or carriers. a, b and c are the conventional axes of the ideal rutile structure, as this cell deforms them. Where it shears them, values along a, b and c are along the three perpendicular directions that lie nearest to them. A mean is a third of the trace. A numerical range is for every force constant being 0.1 eV/Å² stiffer or softer, and a permittivity is given as over a value where a direction that carries a dipole is too flat to resolve. The permittivity between two fields is the change in electric displacement over the change in field, each applied to the relaxed cell. An axis's soft mode is the lowest transverse vibration that gives at least a tenth of the ions' permittivity along it, or else the one that gives most. Where several give about a tenth, a slight change in the forces can change which that is. A negative frequency is an imaginary one. A polar distortion is one that allows a polarisation which the ions on their ideal sites wouldn't, and may be only a dopant's off-centring. Shifts are from the nearest ideal sites, less the anions' mean shift. Their polarisation has no part from the electrons, and includes that of the atoms that move around a dopant or vacancy, which isn't ferroelectricity. Space groups hold within 0.012 Å, and coordinations are Hoppe's effective ones. A cell's framework is the bonds of the cations on Ti's sites, up to 1.3 times each one's mean length. The cell counts as its phase while it keeps most of the ideal framework's bonds, gains few others, and keeps roughly its shape, so it may be tilted, distorted, or rebuilt around a dopant.", "known_errors": ["Against measurements, where the first method is judged by marks that were set beforehand. In these checks alone, a cell with any polar distortion counts as having a 1/ε of 0, since none of the measured crystals is ferroelectric.", "1/ε of rutile, anatase, SnO₂ and GeO₂ at room temperature, in r²SCAN+rVV10, PBEsol and the LDA: 7 values are off by a mean 27%, 31% and 21%, or with signs −23%, −31% and −19% (mark 20%). That misses.", "1/ε of rutile, titanates and BaZrO₃ under 50 K, in r²SCAN+rVV10, PBEsol and the LDA: 6 values are off by a mean 32%, 49% and 31%, or with signs −27%, −49% and −2.7% (mark 20%). That misses.", "1/ε between undoped oxides or their axes, in r²SCAN+rVV10, PBEsol and the LDA: 20 changes are off by 23%, 24% and 26% of their mean size (mark 50%); the sign is right in 20, 20 and 20 of 20 (mark 80%). That passes. Scored again afterwards, with each polar cell's own permittivity: 20 changes are off by 24%, 26% and 26% of their mean size; the sign is right in 20, 19 and 20 of 20.", "1/ε with doping or alloying, in rutile, perovskites and MgO, where Al in rutile has only a sign, in r²SCAN+rVV10, PBEsol and the LDA: 7 changes are off by 132%, 122% and 136% of their mean size (mark 50%); the sign is right in 8, 5 and 7 of 10 (mark 80%). That misses. Scored again afterwards, with each polar cell's own permittivity: 7 changes are off by 62%, 72% and 63% of their mean size; the sign is right in 8, 6 and 7 of 10.", "SrTiO₃'s permittivity between ±1 MV/cm at room temperature, from a fit that is probably extrapolated, and which of two directions in rutile a field lowers more, in r²SCAN+rVV10, PBEsol and the LDA: 1 value is off by 39%, 54% and 17%, or with signs 39%, 54% and 17% (mark 30%); the sign is right in 1, 1 and 1 of 1 (mark 100%). That misses.", "Undoped oxides' soft modes at room temperature, in r²SCAN+rVV10, PBEsol and the LDA: 11 values are off by a mean 17%, 27% and 15%, or with signs −14%, −27% and −9% (mark 15%). That misses.", "Undoped oxides' lattice constants at room temperature, in r²SCAN+rVV10, PBEsol and the LDA: 12 values are off by a mean 0.2%, 0.3% and 1.2%, or with signs −0.2%, −0.3% and −1.2% (mark 0.5%). That passes.", "Undoped oxides' optical permittivity, which for the first method is PBEsol's on its structure, in r²SCAN+rVV10, PBEsol and the LDA: 7 values are off by a mean 15%, 16% and 15%, or with signs 15%, 16% and 15% (mark 10%). That misses.", "Undoped oxides' gaps, mostly optical ones, in HSE06, the dielectric-dependent hybrid, r²SCAN+rVV10, PBEsol and the LDA: 18 values are off by a mean 8%, 6%, 29%, 42% and 40%, or with signs −2.6%, 3.0%, −29%, −42% and −40% (mark 10%); 11 changes are off by 38%, 20%, 38%, 48% and 43% of their mean size (mark 50%); the sign is right in 10, 11, 10, 9 and 10 of 11 (mark 80%). That passes.", "Undoped rutile TiO₂ is much too soft here. Its permittivity in r²SCAN+rVV10 is about 270 along a and 440 along c, against a measured 90 and 167 at room temperature, and 115 and 251 at 4 K (Samara and Peercy). So it probably turns polar too readily with strain or dopants. In PBEsol even the stress-free crystal distorts, by its vibration at (½, ½, ¼), which the real one doesn't.", "A ferroelectric cell's permittivity is that of one frozen domain. So a dopant or strain that makes it more polar can lower it here, and yet raise it at room temperature, by bringing the Curie point nearer. No such permittivity has a check against measurements.", "A finer k-mesh moved a soft mode's force constant by up to 0.1 eV/Å² in rutile, anatase and SrTiO₃, which is about 3% of a permittivity of 100, and 30% of one of 1,000. Equivalent axes can differ by as much. Four cases were repeated whole on finer meshes, which moved their gaps by under 1%.", "In the first 63 repeats in Quantum ESPRESSO, with other potentials, PBEsol's 1/ε differed by a median 3%. Soft crystals differed more: KTaO₃'s permittivity was about 330 here and 2,500 there, and BaO's 109 and 75.", "A doped cell is one arrangement, and not an average over them. So the arrangement, and the cell's shape, can decide the sign of a change, and of a trend with the share.", "The learned potential slightly favours polar forms. Of the first 135 cells that were searched again from another seed, two ended lower, by 1 and 4 meV per formula unit. "], "doubts": ["Some of these results are doubtful; see the notes after them."], "static_permittivity_along_a_b_c": {"r²SCAN+rVV10": [173, 198, 117], "PBEsol": [387, 520, 155], "LDA": [83.3, 124, 110]}, "mean_static_permittivity": {"r²SCAN+rVV10": 163, "PBEsol": 352, "LDA": 106}, "principal_static_permittivities": {"r²SCAN+rVV10": [107, 143, 237], "PBEsol": [135, 246, 680], "LDA": [82.6, 102, 133]}, "optical_permittivity_along_a_b_c": {"PBEsol on the r²SCAN+rVV10 structure": [6.39, 6.66, 7.75], "PBEsol": [6.32, 6.59, 7.73], "LDA": [6.45, 6.71, 7.78]}, "along b (the most polarisable axis in PBEsol)": {"static_permittivity's_numerical_range": {"r²SCAN+rVV10": [165, 311], "PBEsol": [290, "no upper bound"], "LDA": [116, 134]}, "permittivity_between_fields_of_±1_MV_per_cm": {"r²SCAN+rVV10": 134, "PBEsol": 157, "LDA": 113}, "polarisation_gained_in_each_field_uC_per_cm2": {"r²SCAN+rVV10": [11.75, 11.75], "PBEsol": [13.85, 13.85], "LDA": [9.88, 9.88]}, "energy_stored_in_each_field_J_per_cm3": {"r²SCAN+rVV10": [5.1, 5.1], "PBEsol": [5.29, 5.29], "LDA": [4.7, 4.7]}}, "soft_mode_along_a_b_c_per_cm": {"r²SCAN+rVV10": [34, 34, 122], "PBEsol": [20, 20, 112], "LDA": [61, 61, 127]}, "its_share_of_the_ions'_permittivity": {"r²SCAN+rVV10": [0.63, 0.3, 0.24], "PBEsol": [0.74, 0.6, 0.36], "LDA": [0.3, 0.11, 0.21]}, "the_cell's_lowest_and_highest_optical_vibration_per_cm": {"PBEsol": [20, 800]}, "gap_eV": {"r²SCAN+rVV10": 2.48, "PBEsol": 2.11, "LDA": 2.09, "HSE06": 3.69, "dielectric-dependent hybrid": 3.43}, "dielectric-dependent_hybrid's_share_of_exact_exchange": 0.144, "space_group": {"r²SCAN+rVV10": "P-1", "PBEsol": "P-1", "LDA": "P-1"}, "a_b_c_A": {"r²SCAN+rVV10": [4.555, 4.688, 2.94], "PBEsol": [4.568, 4.699, 2.932], "LDA": [4.518, 4.652, 2.912]}, "angles_deg": {"r²SCAN+rVV10": [89.8, 90.3, 90.1], "PBEsol": [89.8, 90.3, 90.0], "LDA": [89.8, 90.3, 90.2]}, "volume_per_formula_unit_A3": {"r²SCAN+rVV10": 31.39, "PBEsol": 31.47, "LDA": 30.59}, "mean_polar_shift_of_Ti_along_a_b_c_A": {"r²SCAN+rVV10": [0.0, 0.0, 0.0], "PBEsol": [0.0, 0.0, 0.0], "LDA": [0.0, 0.0, 0.0]}, "what_explains_them_in_r²SCAN+rVV10": {"by_element": {"Ti": {"mean_bond_A": 1.948, "shortest_bond_A": 1.827, "coordination": 5.7, "largest_shift_A": 0.26, "mean_PBEsol_born_charge_along_a_b_c_e": [5.5, 5.97, 7.06]}, "Ga": {"mean_bond_A": 1.99, "shortest_bond_A": 1.941, "coordination": 5.9, "largest_shift_A": 0.0, "mean_PBEsol_born_charge_along_a_b_c_e": [3.85, 3.78, 4.3]}, "O": {"largest_shift_A": 0.17, "mean_PBEsol_born_charge_along_a_b_c_e": [-2.7, -2.91, -3.42]}, "Li": {"mean_bond_A": 1.938, "shortest_bond_A": 1.819, "coordination": 5.2, "largest_shift_A": 0.0, "mean_PBEsol_born_charge_along_a_b_c_e": [0.82, 1.0, 0.94]}}, "framework's_bonds": {"ideal": 48, "lost": 0, "new": 0}, "valence_edge": {"over_the_mean_potential_at_the_oxygen_cores_eV": 122.6, "elements'_shares": {"O": 0.97}}, "conduction_edge": {"over_the_mean_potential_at_the_oxygen_cores_eV": 125.08, "elements'_shares": {"Ti": 0.92, "O": 0.07}}}, "changes": {"from": "rutile TiO₂, stress-free", "1000 over the mean static permittivity": {"r²SCAN+rVV10": 3.1, "PBEsol": 0.7, "LDA": 5.3, "methods_agree_on_the_sign": "yes"}, "the permittivity between fields of ±1 MV/cm along the most polarisable axis": {"r²SCAN+rVV10": -170.0, "PBEsol": -258.0, "LDA": -159.0, "methods_agree_on_the_sign": "yes"}, "the gap, in eV": {"r²SCAN+rVV10": 0.27, "PBEsol": 0.24, "LDA": 0.25, "HSE06": 0.29, "dielectric-dependent hybrid": 0.43, "methods_agree_on_the_sign": "yes"}}, "r²SCAN+rVV10_structure": {"cell_A": [[4.551, 4.683, -0.003], [4.56, -4.692, -0.019], [-4.542, -0.006, -5.87]], "fractional_positions": {"Ti": "0.3760 0.8620 0.7473; 0.1240 0.6380 0.2527; 0.8674 0.3809 0.7427; 0.6326 0.1191 0.2573; 0.0242 0.0372 0.0063; 0.7500 0.7500 0.5000; 0.4758 0.4628 0.9937", "Ga": "0.2500 0.2500 0.5000", "O": "0.3585 0.1726 0.7450; 0.4035 0.5818 0.7663; 0.0545 0.7364 0.5015; 0.4455 0.7636 0.4985; 0.1415 0.3274 0.2550; 0.0965 0.9182 0.2337; 0.1937 0.5039 0.9988; 0.8856 0.0687 0.7433; 0.8591 0.6843 0.7576; 0.5551 0.2355 0.4987; 0.9449 0.2645 0.5013; 0.6144 0.4313 0.2567; 0.3063 0.9961 0.0012; 0.6954 0.0213 0.0007; 0.6409 0.8157 0.2424; 0.8046 0.4787 0.9993", "Li": "0.7500 0.7500 0.0000"}}, "notes_on_the_results": {"doubts": ["In r²SCAN+rVV10 and PBEsol a vibration that carries a dipole is so soft that the static permittivity along b (the most polarisable axis in PBEsol) is uncertain by more than 20%.", "The functionals differ more than twofold on the static permittivity along b (the most polarisable axis in PBEsol)."]}, "run_times": ["a search with the learned potential PET-MAD, 2 runs (25 atoms): 123 to 179 s each on 16 vCPUs (Intel Xeon).", "PBEsol relaxation in VASP, 8 runs (25 atoms): 111 to 816 s each on 16 vCPUs (AMD EPYC, Intel Xeon).", "PBEsol forces on displaced atoms in VASP, 9 runs (25 atoms): 619 to 1,321 s each on 16 vCPUs (AMD EPYC, Intel Xeon).", "r²SCAN+rVV10 relaxation in VASP, 3 runs (25 atoms): 783 to 2,033 s each on 16 vCPUs (AMD EPYC, Intel Xeon).", "PBEsol permittivity and Born charges by perturbation theory in VASP, 3 runs (25 atoms): 631 to 1,095 s each on 16 vCPUs (AMD EPYC).", "r²SCAN+rVV10 forces on displaced atoms in VASP, 8 runs (25 atoms): 408 to 1,554 s each on 16 vCPUs (AMD EPYC, Intel Xeon).", "r²SCAN+rVV10 forces on a crystal that slides across the grid in VASP, 2 runs (25 atoms): 579 to 729 s each on 16 vCPUs (AMD EPYC, Intel Xeon).", "r²SCAN+rVV10 relaxation under constant forces in VASP, 2 runs (25 atoms): 1,292 to 1,342 s each on 16 vCPUs (AMD EPYC).", "r²SCAN+rVV10 levels on a fine mesh in VASP (25 atoms): 551 s on 16 vCPUs (Intel Xeon).", "PBEsol relaxation under constant forces in VASP (25 atoms): 688 s on 16 vCPUs (AMD EPYC).", "PBEsol levels on a fine mesh in VASP, 3 runs (25 atoms): 274 to 367 s each on 16 vCPUs (AMD EPYC).", "LDA relaxation in VASP, 2 runs (25 atoms): 168 to 365 s each on 16 vCPUs (AMD EPYC).", "LDA forces on displaced atoms in VASP, 5 runs (25 atoms): 162 to 673 s each on 16 vCPUs (AMD EPYC).", "LDA permittivity and Born charges by perturbation theory in VASP (25 atoms): 839 s on 16 vCPUs (AMD EPYC).", "LDA relaxation under constant forces in VASP (25 atoms): 543 s on 16 vCPUs (AMD EPYC).", "LDA levels on a fine mesh in VASP (25 atoms): 228 s on 16 vCPUs (AMD EPYC).", "HSE06 single point in VASP, 2 runs (25 atoms): 779 to 905 s each on 32 vCPUs (AMD EPYC, Intel Xeon).", "dielectric-dependent hybrid single point in VASP (25 atoms): 681 s on 32 vCPUs (AMD EPYC)."]}